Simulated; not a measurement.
{"formula": "Li4PbTiO6", "space_group": "C2", "property": "Bader charges", "method": {"name": "r²SCAN, with Bader's analysis of the density", "program": "our DFT code", "known_error": "In our tests on over 100 crystals, our DFT code's and VASP's mean charges of an element differed by 0.01 e in the median, and by about 0.3 e at most, in perchlorates, where our DFT code's match a calculation with all the electrons."}, "notes": ["A Bader charge is not an oxidation state: in a salt it's usually smaller, and in an alloy it also counts how the atoms share the space.", "Our own script averages the atoms' charges, and gives any maximum of the density on a bond between two like atoms of a non-metal or metalloid to those atoms.", "The values leave out spin–orbit coupling.", "The remaining notes are on the crystal's structure and ground state.", "The gap in r²SCAN is typically 20 to 30% too narrow, by our tests."], "structure": {"cell": {"a": 5.275, "b": 9.208, "c": 5.183, "beta": 109.12}, "sites": [["Li", "2a", 0, 0, 0], ["Li", "2a", 0, 0.3161, 0], ["Li", "2a", 0, 0.6882, 0], ["Li", "2b", 0, 0.1669, 0.5], ["Pb", "2b", 0, 0.5, 0.5], ["Ti", "2b", 0, 0.8343, 0.5], ["O", "4c", 0.2325, 0.8326, 0.2688], ["O", "4c", 0.2258, 0.6767, 0.7393], ["O", "4c", 0.2299, 0.9802, 0.7363]], "relaxed_in": "r²SCAN", "starting_structure": "a calculated one from the Open Quantum Materials Database"}, "values": {"mean_charges_e": {"Li": 0.91, "Pb": 2.08, "Ti": 2.32, "O": -1.34}, "mean_basin_volumes_Å3": {"Li": 3.1, "Pb": 13.2, "Ti": 6.8, "O": 14.4}}, "ground_state": {"method": "r²SCAN", "program": "our DFT code", "energy_above_hull_meV_per_atom": 49, "magnetic_order": "none"}, "run_times": {"this_property": ["Our DFT code, r²SCAN single point with Bader charges (12 atoms, 288 k-points): 54 s on 4 vCPUs (Intel Xeon)."]}}